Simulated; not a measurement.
{"formula": "Sn2Te3", "space_group": "Pnma", "property": "relaxed structure and formation energy", "method": {"name": "r²SCAN+rVV10", "program": "dft"}, "notes": ["A learned potential took the relaxation's first steps, and DFT finished it. No distortion of lower symmetry was looked for, except any that an order of spins or orbitals brings, so the crystal may be unstable against one.", "The values with spin–orbit coupling rest on a further run, with no atom moved. All the others leave it out.", "The hull is built from a list of measured and predicted phases of these elements, in the same method. Most of those were relaxed by a learned potential and then loosely by DFT, which in a few left the potential's cell as it was.", "A label such as Te1 counts that element's sites, in the structure's order.", "The formation energy is relative to grey Sn and trigonal Te."], "caution": "Some of these results are doubtful; see the notes after them.", "structure": {"cell": {"a": 17.689, "b": 8.195, "c": 4.666}, "sites": [["Sn", "8d", 0.1102, 0.0194, 0.2353], ["Te", "4c", 0.0393, 0.25, 0.8097], ["Te", "4c", 0.2296, 0.25, 1.0042], ["Te", "4c", 0.3697, 0.25, 0.297]], "relaxed_in": "r²SCAN+rVV10", "before_relaxation": {"source": "a calculated one from the Open Quantum Materials Database", "space_group": "Pnma", "cell": {"a": 17.559, "b": 8.269, "c": 4.755}, "sites": [["Sn", "8d", 0.1117, 0.0187, 0.2235], ["Te", "4c", 0.0409, 0.25, 0.799], ["Te", "4c", 0.2326, 0.25, 0.9895], ["Te", "4c", 0.3745, 0.25, 0.2858]]}}, "values": {"formation_energy_eV_per_atom": -0.132, "energy_above_hull_meV_per_atom": 103, "cohesive_energy_eV_per_atom": 3.02, "band_gap_eV": 0.24, "gap_is_direct": false, "least_direct_gap_eV": 0.4, "density_g_per_cm3": 6.09, "volume_Å3_per_atom": 33.82, "magnetic_order": "none", "formation_energy_with_spin_orbit_eV_per_atom": -0.123, "band_gap_with_spin_orbit_eV": 0.23, "least_direct_gap_with_spin_orbit_eV": 0.41, "dimensions_of_bonding": 3, "is_polar": false, "nearest_neighbours_Å": {"Te–Te": 2.83, "Sn–Te": 3.01}, "neighbours": {"Sn": "6 Te (3 at 3.01 to 3.03 and 3 at 3.45 to 3.51 Å) [1 more Te at 3.81 Å]", "Te1": "6 Sn (2 at 3.01, 2 at 3.45 and 2 at 3.51 Å, the nearest two 78° apart) and 2 Te at 3.49 and 3.52 Å", "Te2": "2 Te at 2.83 and 3.49 Å and 2 Sn at 3.03 Å", "Te3": "1 Te at 2.83 Å and 4 Sn (2 at 3.03 and 2 at 3.45 Å)"}, "shortest_distances_of_other_pairs_Å": {"Sn–Sn": 3.78}, "lowest_mixture_of_other_formulas": [{"formula": "Sn3Te4", "space_group": "R-3m", "share_of_atoms": 0.933, "formation_energy_eV_per_atom": -0.252, "structure_is_from": "Alexandria"}, {"formula": "Te", "share_of_atoms": 0.067}], "energy_above_that_mixture_meV_per_atom": 103}, "notes_on_the_results": {"notes": ["With a gap as narrow as this crystal's, r²SCAN+rVV10 can put the wrong valley lowest, as it does in Ge.", "Through its 6 Te, Sn shares faces with 2 Sn, edges with 4 Sn, and corners with 8 Sn (Sn–Te–Sn 125 to 165°).", "The strongest bonds, judged by their lengths, form a three-dimensional network, which would be layers without the Sn–Te bonds of 3.45 Å or more.", "Another structure of this formula, one from Alexandria in space group R-3m, lies 102 meV per atom below the crystal. That structure has a formation energy of −0.234 eV per atom and 31.6 Å³ per atom, and is listed with 5 atoms in its primitive cell. On its own mesh of k-points, that structure's gap is zero in r²SCAN+rVV10.", "No moments survive from a start with parallel spins.", "The band gap is indirect, from a point near k = (0.26, 0, 0.48) to Γ. The least direct gap lies at a point near k = (0.09, 0, 0.44). Here k is in the reciprocal axes of the conventional cell.", "Spin–orbit coupling changes the gap by at most a third, and on average narrows the direct gaps by under a third of the least one, so the bands are taken not to be inverted by it. Its band edges weren't searched for again with spin–orbit coupling, so its gap with that may be too wide.", "In r²SCAN+rVV10, a gap as narrow as this crystal's is often half the real one, or less."], "on_the_method": {"known_error": "On compounds with a large volume per atom in our tests, it missed measured formation enthalpies by 0.06 eV per atom and volumes by 1.7% on average. Its competing phases and elements may have used any of our builds. Put on one zero, their energies agreed within 0.13 meV per atom in nine of ten, but about one magnetic run in fifty ended in another state."}}, "run_times": {"relaxation_and_ground_state": ["The learned potential PET-MAD, first guess at the structure, which DFT may not use (20 atoms): 13 s on 4 vCPUs (AMD EPYC).", "r²SCAN+rVV10 single point, 4 runs (20 atoms): from 17 s (16 k-points, light settings) to 32 s (16 k-points, spin-polarised, light settings) on 4 vCPUs, summing to 91 s.", "r²SCAN+rVV10 relaxation, 3 runs (20 atoms): from 15 s (64 k-points, 2 steps) to 37 s (30 k-points, 9 steps) on 16 vCPUs, summing to 82 s.", "r²SCAN+rVV10 single point with band energies, 6 runs (20 atoms, 36 k-points): from 10 s (bands at 10 k-points) to 23 s (bands at 66 k-points) on 16 vCPUs (AMD EPYC), summing to 96 s.", "r²SCAN+rVV10+SOC single point with band energies (20 atoms, 16 k-points, bands at 16 k-points): 27 s on 16 vCPUs (AMD EPYC).", "Together these used 62 vCPU-minutes."]}}